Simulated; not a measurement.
{"step": "CH3NH* → CH3N* + H*", "face": "RhAl(110)", "about": "Part of a network of reactions for the thermal atomic layer deposition of RhAl on itself. The slab was cut from the crystal at rev-vdW-DF2's lattice (a = 2.990 Å), and is 6.4 Å thick, with its lowest 50% of atoms held and Al and Rh outermost. In rev-vdW-DF2 it had the lowest surface energy of 8 endings of 5 low-index faces that aren't polar, each in its smallest cell, at chemical potentials midway between those of the film's equilibria with its two neighbouring solids. In rev-vdW-DF2's tests of this slab with Cl, CO and an adatom, a finer k-mesh than the energies' moved an energy of adsorption by up to 0.04 eV (2.3%), a wider cell (where the site was the same) by 0.009 eV (0.5%), and more held layers by 0.06 eV (3.7%), where the percentages are of those energies' mean size.", "method": "Plane-wave PAW DFT in our DFT code. rev-vdW-DF2 made the structures and vibrations, from starts that learned potentials proposed, and r²SCAN+rVV10, optB88-vdW and RPBE are single points on those structures. optB88-vdW is close kin to rev-vdW-DF2, so their agreement shows little, and RPBE has no dispersion, so it binds large fragments too weakly. A star marks what is adsorbed. Each fragment is alone in its cell on a clean face, where a film that grows is crowded and rough. Energies are electronic, with no zero-point energy unless they say so. The slab is Al32Rh32, with its lowest 32 atoms held, in a cell of 1.01 nm² by 22.5 Å, with a dipole correction. Its k-mesh is 2×2 shifted for structures and 3×3 for energies, which are extrapolated from a Gaussian smearing of 0.2 eV. Each energy had a search for lower electronic states. rev-vdW-DF2's also tested for a magnet, and the other methods have spin only where it found one. Wavenumbers are with the slab held still, so by the reduced mass the stretch of a bond to one of its atoms is too low, by up to about half where that atom is much the lighter. Reactants and products are each at their lowest found, and apart, from runs that aren't among those timed here. Atoms count as bonded within 1.22 times the sum of their covalent radii plus 0.1 Å, and hollows of different stacking aren't told apart.", "search": "The learned potential PET-MAD began 18 scans and 40 guesses with the bonds half made, and refined the lowest, which it also tried at 24 other places. Another learned potential climbed from 32 copies of the lowest tops. DFT tried 2 of the lowest paths, and a lower one may exist. Moves between sites and conformers are taken to be faster than the step. One calculator jumped between all these structures, which is the likely cause of any warning on its trajectory's energy.", "known_errors": ["Against 15 barriers of small molecules on Ru, Rh, Ir and NiAl, derived from measurements (three are those of functionals that match molecular beams, one of them RPBE), the mean absolute error was 0.41 eV (46% of the mean size) in rev-vdW-DF2, 0.50 (55%) in r²SCAN+rVV10, 0.35 (39%) in optB88-vdW and 0.16 (18%) in RPBE. On average rev-vdW-DF2 put the 7 from the gas 0.56 eV (77%) too low, the 5 splittings on the surface 0.29 eV (31%) too low and the 3 recombinations 0.28 eV (22%) too high. In rev-vdW-DF2, 29 differences between them of over 0.2 eV (0.87 on average) were 58% off, and 86% had the right sign. So rev-vdW-DF2 missed our pass mark (0.2 eV and 25%, with differences under 50% off and 85% right in sign). RPBE met it. Trends between faces are barely tested. No measured case had a halogen, a precursor or a large ligand, or was on Mo or a silicide.", "A random 162 steps were searched again on PET-MAD alone, about three times as hard and from another seed. In rev-vdW-DF2 its top was over 0.1 eV lower (about 14% of a typical barrier) in 24, and that much higher in 11. Only 10 of the lower ones were converged saddles that lead to the products, and those were at most 0.5 eV lower.", "As a test of the program alone, VASP made r²SCAN+rVV10 single points on the same structures for 1099 steps of smaller fragments without spin. Its barriers differed from our DFT code's by a mean 0.004 eV (0.6% of their mean size), and by at most 0.03."], "outcome": "The top is a saddle that was converged on DFT's forces, with a negative curvature along its mode. DFT relaxations from its two sides gave the structures before and after it. Those could stop at 0.05 eV/Å, so either may be a shelf and no true minimum.", "top_above_the_reactants_eV": {"rev-vdW-DF2": 0.84, "r²SCAN+rVV10": 0.89, "optB88-vdW": 0.88, "RPBE": 0.91, "range": "0.07 eV, 8% of their mean size (0.05 eV without RPBE)"}, "reaction_energy_eV": {"rev-vdW-DF2": -0.23, "r²SCAN+rVV10": -0.26, "optB88-vdW": -0.23, "RPBE": -0.15, "range": "0.11 eV, 51% of their mean size (0.03 eV without RPBE)", "signs": "agree"}, "rates": {"about": "By transition-state theory, at kT/h over the highest in free energy of the top and the two sides, with no tunnelling, diffusion or count of equivalent paths. Where two fragments meet, a constant is per site, and is to be multiplied by both coverages. The adsorbate's atoms vibrate harmonically on a rigid slab, with imaginary modes and those under 50 cm⁻¹ raised to that, which understates the entropy of what is loosely bound.", "°C": [200, 300, 400], "forward": {"rev-vdW-DF2_zero_point_change_to_the_top_eV": -0.21, "rev-vdW-DF2_prefactor_over_the_top_at_300_°C_per_s": "1.3e+13", "log10_rate_constant_per_s": {"rev-vdW-DF2": [6.3, 7.6, 8.5], "r²SCAN+rVV10": [5.8, 7.1, 8.1], "optB88-vdW": [5.9, 7.2, 8.2], "RPBE": [5.6, 7.0, 8.0], "range": [0.7, 0.6, 0.5], "range_without_RPBE": [0.5, 0.5, 0.4]}}, "backward": {"rev-vdW-DF2_zero_point_change_to_the_top_eV": -0.04, "rev-vdW-DF2_prefactor_over_the_top_at_300_°C_per_s": "9.2e+12", "log10_rate_constant_per_s": {"rev-vdW-DF2": [1.9, 3.9, 5.3], "r²SCAN+rVV10": [1.1, 3.2, 4.7], "optB88-vdW": [1.5, 3.6, 5.0], "RPBE": [2.1, 4.0, 5.4], "range": [1.0, 0.8, 0.7], "range_without_RPBE": [0.8, 0.7, 0.6]}}}, "in_rev-vdW-DF2": {"apart": {"CH3NH*": "N to 1 Al and 1 Rh", "CH3N*": "N to 2 Al and 1 Rh", "H*": "H to 1 Al and 2 Rh"}, "along_the_path": {"before": {"eV_against_the_top_on_the_structures_mesh": -0.84, "parting_N5–H6_Å": 1.02, "bonded": "N to 1 Al and 1 Rh"}, "top": {"eV_against_the_top_on_the_structures_mesh": 0.0, "parting_N5–H6_Å": 1.38, "bonded": "N to 2 Al and 1 Rh; H to 1 Rh"}, "after": {"eV_against_the_top_on_the_structures_mesh": -0.73, "parting_N5–H6_Å": 2.67, "bonded": "N to 2 Al and 1 Rh; H to 1 Rh"}}, "at_the_top": {"bonds_to_the_slab_Å": {"N5–Al(s)": [2.0, 2.0], "N5–Rh(s)": [2.25], "H6–Rh(s)": [1.81]}, "own_bonds_Å": {"C1–H2": 1.1, "C1–H3": 1.1, "C1–H4": 1.1, "C1–N5": 1.47}, "bader_charge_e": -1.03, "bader_charges_e": {"C1": 0.31, "H2": 0.01, "H3": 0.02, "H4": 0.01, "N5": -1.46, "H6": 0.07}, "work_function_eV": {"clean": 5.05, "with_it": 4.62}, "d_band_centre_of_the_bonded_atoms_when_clean_eV": -1.61, "largest_move_of_a_slab_atom_Å": 0.11, "wavenumbers_cm-1": "1168i 118 129 142 312 356 363 701 1007 1063 1097 1166 1384 1421 1446 2916 2980 2997", "structure_Å": "C1 0.00 0.00 2.68; H2 -0.01 -1.07 2.92; H3 -0.75 0.51 3.30; H4 0.99 0.40 2.93; N5 -0.31 0.22 1.25; H6 -1.42 1.01 1.05; Al(s) 0.19 1.72 0.03; Al(s) -1.56 -0.75 0.03; Rh(s) 1.11 -0.78 -0.19; Rh(s) -2.49 1.77 -0.19"}}, "run_times": ["a search for a fragment's poses with the learned potential PET-MAD (70 atoms): 201 s on 16 vCPUs (Intel Xeon).", "a search for a step's saddles with the learned potential PET-MAD (70 atoms): 382 s on 16 vCPUs (Intel Xeon).", "rev-vdW-DF2 search for a saddle and its ends in our DFT code, with the learned potential PET-MAD choosing the steps (70 atoms): 702 s on 16 vCPUs (AMD EPYC).", "rev-vdW-DF2 relaxation of a slab in our DFT code (64 atoms): 21 s on 16 vCPUs (AMD EPYC).", "rev-vdW-DF2 single point on a slab in our DFT code, with a search for lower electronic states, 3 runs (64 to 70 atoms): 12 to 147 s each on 16 vCPUs (AMD EPYC).", "r²SCAN+rVV10 single point on a slab in our DFT code, with a search for lower electronic states, 2 runs (64 to 70 atoms): 55 to 380 s each on 16 vCPUs (AMD EPYC, Intel Xeon).", "optB88-vdW single point on a slab in our DFT code, with a search for lower electronic states, 2 runs (64 to 70 atoms): 19 to 173 s each on 16 vCPUs (AMD EPYC, Intel Xeon).", "RPBE single point on a slab in our DFT code, with a search for lower electronic states, 2 runs (64 to 70 atoms): 16 to 157 s each on 16 vCPUs (AMD EPYC, Intel Xeon).", "searches for saddles and their ends with a learned potential, and not DFT (70 atoms): 25 s on one shared H100.", "rev-vdW-DF2 force constants of an adsorbate by finite differences in our DFT code (70 atoms): 597 s on 16 vCPUs (Intel Xeon)."]}